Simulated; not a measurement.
{"formula": "Ag2SeO4", "space_group": "Fddd", "property": "effective masses", "method": {"name": "r²SCAN without spin–orbit coupling or phonons, as the bare bands' conductivity masses, averaged over each edge's carriers at 300 K", "program": "The DFT code and BoltzTraP2 26.3.1"}, "notes": ["A carrier's mass is the harmonic mean over directions.", "The distance to the next band is the least at one k-point, among the states within 0.1 eV of the edge.", "Coordinates of k are in the reciprocal axes of the conventional cell.", "The remaining notes are on the crystal's structure and ground state.", "r²SCAN puts Cu's and Ag's filled d levels too high, so such a compound's gap is typically 0.8 to 1.5 eV too narrow, and can close."], "caution": "Some of these results are doubtful; see the notes after them.", "structure": {"origin_choice": 2, "cell": {"a": 5.818, "b": 11.062, "c": 12.825}, "sites": [["Ag", "16f", 0.125, 0.427, 0.125], ["Se", "8a", 0.125, 0.125, 0.125], ["O", "32h", 0.0347, 0.2856, 0.4492]], "relaxed_in": "r²SCAN", "starting_structure": "a calculated one from the Materials Project"}, "values": {"electron_mass_mₑ": 0.37, "electron_masses_by_direction_mₑ": {"along c": 0.31, "along b": 0.39, "along a": 0.42}, "electron_density_of_states_mass_mₑ": 0.36, "effective_density_of_conduction_states_at_300_K_per_cm3": 5.5e+18, "conduction_bottom_at": "Γ", "distance_to_the_next_conduction_band_eV": 3.64, "hole_mass_mₑ": 4.0, "hole_masses_by_direction_mₑ": {"along c": 3.5, "along a": 3.5, "along b": 5.6}, "hole_density_of_states_mass_mₑ": 8.4, "effective_density_of_valence_states_at_300_K_per_cm3": 6.2e+20, "valence_top_at": "near k = (0, 0, 0.8)", "distance_to_the_next_valence_band_eV": 0.0}, "ground_state": {"method": "r²SCAN", "program": "dft", "energy_above_hull_meV_per_atom": 0, "magnetic_order": "none"}, "notes_on_the_results": {"notes": ["The gap of these bands, 0.91 eV, is well under HSE06's with spin–orbit coupling, 2.16, so their edges may be other states than the real ones, or have other shapes.", "The remaining notes are on the crystal's structure and ground state.", "The crystal's relaxation began in space group P-1 with 14 atoms in the primitive cell, and ended within 0.03 Å of the higher symmetry of space group Fddd."], "on_the_method": {"known_error": "We have no test on bands as narrow as its holes', whose masses depend strongly on the functional, and whose real carriers often hop as small polarons."}}, "run_times": {"this_property": ["r²SCAN single point with band energies, 6 runs (14 atoms, 120 k-points): from 8 s (bands at 1 k-point) to 22 s (bands at 302 k-points) on 16 vCPUs (AMD EPYC), summing to 84 s.", "BoltzTraP2, band interpolation and Boltzmann transport (14 atoms, 5 bands, 670 irreducible k-points): 13 s on 4 vCPUs (AMD EPYC).", "Together these used 23 vCPU-minutes."]}}